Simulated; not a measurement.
{"formula": "SrEu2SbI3", "space_group": "P4/mmm", "property": "magnetic ground state among collinear orders", "method": {"name": "r²SCAN+rVV10", "program": "dft", "known_error": "On compounds whose moments are Eu's in our tests, it told rightly whether a magnet has a net moment or is an antiferromagnet in 40 of 65, gave a net moment to 25 of the 51 antiferromagnets, and gave moments to all 6 that have no magnetic order. Its competing phases and elements may have used any of our builds. Put on one zero, their energies agreed within 0.13 meV per atom in nine of ten, but about one magnetic run in fifty ended in another state."}, "notes": ["The moments are spins alone, and a site's is that within a sphere whose radius is about 0.4 of its atom's shortest bond.", "A label such as I1 counts that element's sites, in the structure's order.", "The values with spin–orbit coupling rest on a further run, with no atom moved and the spins started along c. All the others leave it out.", "r²SCAN can make the volume of a compound of divalent Eu 5% too small."], "caution": "Some of these results are doubtful; see the notes after them.", "structure": {"cell": {"a": 6.545, "c": 6.572}, "sites": [["Sr", "1a", 0, 0, 0], ["Eu", "2e", 0, 0.5, 0.5], ["Sb", "1b", 0, 0, 0.5], ["I", "1d", 0.5, 0.5, 0.5], ["I", "2f", 0, 0.5, 0]], "relaxed_in": "r²SCAN+rVV10", "starting_structure": "a calculated one from the Open Quantum Materials Database"}, "values": {"magnetic_order": "ferromagnetic", "kind_of_order_is_decided_in_this_method": false, "net_moment_μB_per_formula_unit": 14.0, "magnetisation_T": 0.58, "site_moments_μB": {"Eu": 6.92, "Sb": -0.07, "I1": -0.03}, "with_spin_orbit": {"sizes_of_spin_moments_μB": {"Eu": 6.89}, "net_spin_moment_μB_per_formula_unit": 13.95}, "without_it_on_the_same_k_points": {"sizes_of_spin_moments_μB": {"Eu": 6.92}, "net_spin_moment_μB_per_formula_unit": 14.0}, "list_of_orders": [{"order": "spins opposed in half of the Eu–Eu pairs at 4.63 Å, half at 6.55 Å and none at 6.57 Å", "energy_meV_per_magnetic_atom": -0.5}, {"order": "spins opposed in half of the Eu–Eu pairs at 4.63 Å, all at 6.55 Å and none at 6.57 Å", "energy_meV_per_magnetic_atom": -0.3}, {"order": "spins opposed in half of the Eu–Eu pairs at 4.63 Å, all at 6.55 Å and all at 6.57 Å", "energy_meV_per_magnetic_atom": -0.2}, {"order": "parallel spins", "energy_meV_per_magnetic_atom": 0}]}, "ground_state": {"method": "r²SCAN+rVV10", "program": "dft", "energy_above_hull_meV_per_atom": 18}, "notes_on_the_results": {"notes": ["By their coarse meshes of k-points, the list's energies can be several meV off.", "The magnetic order is undecided, since the lowest states are too close to rank with confidence. One of them has opposed spins and no net moment, and the values are for another. The pairs that I bridges at over 140° are Eu–I–Eu at 6.55 Å (180°) and 6.57 Å (180°).", "No state is clearly lower than this one, of those found from eight collinear starts. The list's distances and energies, per Eu, are from rougher runs with fewer k-points, on the structure relaxed from parallel spins. With the two compared states relaxed and with the full k-points, the best other state lies 0.2 meV per Eu lower. That is so slight that parallel spins are shown by convention. The gap depends on the order: in r²SCAN+rVV10 and on the same k-points, another state, with opposed spins and no net moment, has a gap of 0.36 eV. The list leaves out further states, from +0.7 up.", "It is a half-metal, with its gap in the minority spin. r²SCAN puts europium's filled 4f states too high, which often closes a gap, and then makes its magnetic order and spin polarisation unreliable. In that functional the crystal's electrons nearly fill whole bands, so the real one may well be a semiconductor.", "Spin–orbit coupling takes the ground state's density of states at the Fermi level from 0.01 to 0.11 per eV per atom.", "r²SCAN+rVV10 can choose the wrong magnetic order in a metal."]}}